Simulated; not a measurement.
{"formula": "Cu2O", "space_group": "Pn-3m", "property": "Seebeck coefficient against doping and temperature", "of": {"carriers": "electrons"}, "method": {"name": "Boltzmann equation at a constant relaxation time, on r²SCAN's bands with spin–orbit coupling", "program": "The DFT code and BoltzTraP2 26.3.1", "known_error": "In our tests on 18 doped crystals with gaps under 1 eV in r²SCAN, it missed 76 measured coefficients by 24 μV/K in the median, and nine in ten by under 100."}, "notes": ["BoltzTraP2 interpolated the bands from 50 k-points that symmetry leaves distinct, and misses further points near the edges by about 1 meV.", "Each mass is that of one parabolic band with as many electrons and the same conductivity or Seebeck coefficient. Those are of the electrons alone, and count the undoped crystal's own among them.", "While one sign of carrier conducts, the coefficient depends on how the relaxation time changes with energy, and not on its length. The second set of values has scattering in proportion to the density of states, which in doped crystals missed measurements by more, nearly always falling short, and sometimes had the wrong sign.", "The highest power factor is sought among the dopings of 10¹⁷ to 10²¹ per cm³ that give the coefficient the carriers' own sign, and leave the Fermi level within 0.5 eV of the gap.", "Doping only moves the Fermi level in the static crystal's bands, which is crude at 10²¹ per cm³. Phonon drag and polarons are left out, and whether the crystal can be so doped or so heated isn't calculated.", "The remaining notes are on the crystal's structure and ground state.", "r²SCAN binds monovalent Cu in oxides too weakly against divalent Cu and the metal, by about 0.1 eV for each Cu atom in our test against measurement. So it makes Cu₂O unstable against CuO and Cu, though the real one is stable.", "r²SCAN puts Cu's and Ag's filled d levels too high, so such a compound's gap is typically 0.8 to 1.5 eV too narrow, and can close."], "caution": "Some of these results are doubtful; see the notes after them.", "values": {"net_doping_per_cm3": [1e+18, 1e+19, 1e+20, 1e+21], "seebeck_coefficient_microvolt_per_K": {"300 K": [-486, -290, -118, -29], "600 K": [-566, -378, -190, -56], "900 K": [-258, -401, -237, -83]}, "seebeck_coefficient_with_scattering_by_density_of_states_microvolt_per_K": {"300 K": [-437, -245, -86, -17], "600 K": [-524, -332, -150, -34], "900 K": [-410, -373, -194, -50]}, "conductivity_over_relaxation_time_1e18_per_ohm_m_s": {"300 K": [0.03, 0.3, 2.9, 28], "600 K": [0.03, 0.29, 2.9, 27], "900 K": [0.11, 0.31, 2.9, 27]}, "undoped_seebeck_coefficient_microvolt_per_K": {"600 K": -224, "900 K": -172}, "undoped_seebeck_coefficient_with_scattering_by_density_of_states_microvolt_per_K": {"600 K": -429, "900 K": -392}, "undoped_conductivity_over_relaxation_time_1e18_per_ohm_m_s": {"600 K": 0.0044, "900 K": 0.095}, "undoped_carriers_of_each_sign_per_cm3": {"600 K": 1e+17, "900 K": 2.3e+18}, "fermi_level_above_the_conduction_band_bottom_eV": {"300 K": [-0.08, -0.02, 0.08, 0.37], "600 K": [-0.22, -0.09, 0.05, 0.37], "900 K": [-0.29, -0.19, 0.01, 0.36]}, "conductivity_mass_in_electron_masses": {"300 K": [0.95, 0.95, 0.96, 1.0], "600 K": [0.96, 0.96, 0.97, 1.0], "900 K": [0.98, 0.98, 0.98, 1.0]}, "seebeck_mass_in_electron_masses": {"300 K": [0.94, 0.94, 0.94, 0.95], "600 K": [0.94, 0.94, 0.95, 0.96], "900 K": [0.95, 0.95, 0.95, 0.97]}, "highest_power_factor_over_relaxation_time_1e10_W_per_m_K2_s": {"300 K": 4.1, "600 K": 11, "900 K": 21}, "doping_at_that_power_factor_per_cm3": {"300 K": 8e+19, "600 K": 2e+20, "900 K": 4e+20}, "seebeck_coefficient_at_that_power_factor_microvolt_per_K": {"300 K": -135, "600 K": -133, "900 K": -133}, "gap_of_these_bands_eV": 0.71}, "structure": {"origin_choice": 2, "cell": {"a": 4.246}, "sites": [["Cu", "4b", 0, 0, 0], ["O", "2a", 0.25, 0.25, 0.25]], "relaxed_in": "r²SCAN", "starting_structure": "a measured one from the Crystallography Open Database"}, "ground_state": {"method": "r²SCAN", "program": "dft", "energy_above_hull_meV_per_atom": 27, "magnetic_order": "none"}, "notes_on_the_results": {"notes": ["The undoped crystal's own electrons and holes change the coefficient by 10 μV/K or more up to 10¹⁹ per cm³ at 900 K, and the second set's often at heavier doping and lower temperature too. Those values hang on the gap, and on giving electrons and holes the same relaxation time. r²SCAN usually makes a gap too narrow. HSE06 gives these bands a gap of 1.92 eV.", "The bands have a gap of 0.71 eV, against a gap of 0.79 eV without spin–orbit coupling.", "Within 0.3 eV of their bottom, the conduction bands have minima at Γ (one valley).", "The undoped values hang on the gap, and the coefficient above all on the assumption that electrons and holes have the same relaxation time. At 300 K the gap is too wide for the sums to give them."]}, "run_times": {"this_property": ["r²SCAN+SOC single point with band energies, 3 runs (6 atoms, 256 k-points): from 30 s (bands at 28 k-points) to 33 s (bands at 11 k-points) on 4 vCPUs, summing to 95 s.", "BoltzTraP2, band interpolation and Boltzmann transport (6 atoms, 7 bands, 50 irreducible k-points): 7 s on 4 vCPUs (Intel Xeon).", "BoltzTraP2, band interpolation and search for valleys (6 atoms, 7 bands, 50 irreducible k-points): 3 s on 4 vCPUs (AMD EPYC).", "Together these used 7.0 vCPU-minutes."]}}